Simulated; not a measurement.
{"formula": "Sc3Mo4", "space_group": "I4/mmm", "property": "electric field gradients and quadrupole couplings", "method": {"name": "r²SCAN", "program": "dft", "known_error": "In our tests on 74 crystals, 83 quadrupole couplings of various elements lay typically 10% from the measured ones, and within 25% four times in five, though small ones can be far off."}, "notes": ["The gradients are for atoms at rest. Vzz is the tensor's principal value of largest size. A coupling is the size of eQVzz/h, for the isotope's tabulated quadrupole moment Q (Stone, IAEA, INDC(NDS)-0833, 2021). A site's number counts its element's sites in the structure's order."], "caution": "Some of these results are doubtful; see the notes after them.", "structure": {"cell": {"a": 3.208, "c": 25.416}, "sites": [["Sc", "2a", 0, 0, 0], ["Sc", "4e", 0, 0, 0.302], ["Mo", "4e", 0, 0, 0.1278], ["Mo", "4e", 0, 0, 0.4254]], "relaxed_in": "r²SCAN", "starting_structure": "a calculated one from the Alexandria database"}, "values": {"sites": {"Sc1": {"Vzz_1e21_V_per_m2": -1.49, "asymmetry": 0.0, "Vzz_axis": "along c (towards a neighbouring Mo)", "isotope": "45Sc", "quadrupole_coupling_size_MHz": 7.94, "highest_NQR_line_MHz": 1.7}, "Sc2": {"Vzz_1e21_V_per_m2": 0.0}, "Mo1": {"Vzz_1e21_V_per_m2": 6.82, "asymmetry": 0.0, "isotope": "95Mo", "quadrupole_coupling_size_MHz": 3.63, "highest_NQR_line_MHz": 1.09}, "Mo2": {"Vzz_1e21_V_per_m2": 3.45, "asymmetry": 0.0, "isotope": "95Mo", "quadrupole_coupling_size_MHz": 1.84, "highest_NQR_line_MHz": 0.551}}}, "ground_state": {"method": "r²SCAN", "program": "dft", "energy_above_hull_meV_per_atom": 35, "magnetic_order": "none"}, "notes_on_the_results": {"notes": ["At Sc2, Vzz is under 0.005 in size, and is counted as zero.", "At Mo1 and Mo2, a coarser mesh of k-points may change the gradient by up to a quarter, or by 0.04 × 10²¹ V/m² where it is small."]}, "run_times": {"this_property": ["r²SCAN single point with electric field gradients (7 atoms, 3,125 k-points): 10 s on 16 vCPUs (AMD EPYC).", "r²SCAN single point with electric field gradients (7 atoms, 1,600 k-points): 20 s on 4 vCPUs (AMD EPYC).", "Together these used 4.0 vCPU-minutes."]}}